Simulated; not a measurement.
{"formula": "In2Ge2O7", "space_group": "C2/m", "property": "surface energy and band edges", "of": {"face": "(1 1 0)", "termination": "2 O, with In at 0.52 Å beneath it as cut"}, "method": {"name": "r²SCAN on a slab, with HSE06 for the band edges that are marked so", "program": "dft", "known_error": "In our tests on ten faces, ionisation energies were on average 0.4 eV off in HSE06 and 0.8 in r²SCAN, and up to 1.1 and 1.7 too low (MgO), and seven faces' affinities 0.3 and 0.4 eV off on average, and up to 0.9 and 1.2; the surface energy is untested."}, "notes": ["The band edges are the crystal's own, and leave out the face's states in the gap.", "The cut breaks 14.7 In–O (2.18 to 2.23 Å) bonds per nm², for the two new faces together.", "The slab is bare and stoichiometric. A learned potential (PET-OMat) chose its cut and starting positions, from which r²SCAN relaxed it, with its middle held. A reconstruction may have been missed.", "The remaining notes are on the crystal's structure and ground state.", "The gap in r²SCAN is typically 20 to 30% too narrow, by our tests."], "values": {"surface_energy_J_per_m2": 1.04, "ionisation_energy_eV": 7.98, "electron_affinity_eV": 5.23, "ionisation_energy_hse06_eV": 8.81, "electron_affinity_hse06_eV": 4.94, "gap_at_face_eV": 2.48, "filled_surface_states_above_valence_top_eV": 0.27, "tensile_surface_stress_averaged_over_directions_N_per_m": 3.2, "outer_atoms_move_out_from_slab_middle_A": {"O": {"least": -0.09, "greatest": 0.13}}}, "structure": {"cell": {"a": 6.7, "b": 8.825, "c": 4.944, "beta": 102.47}, "sites": [["In", "4g", 0, 0.3072, 0], ["Ge", "4i", 0.2338, 0, 0.407], ["O", "2c", 0, 0, 0.5], ["O", "4i", 0.4087, 0, 0.7269], ["O", "8j", 0.2399, 0.1654, 0.2116]], "relaxed_in": "r²SCAN", "starting_structure": "a measured one from the Crystallography Open Database", "slab": {"atoms": 33, "thickness_A": 15.8, "surface_cell": {"a": 4.94, "b": 5.54, "gamma": 82.5}}}, "ground_state": {"method": "r²SCAN", "program": "dft", "energy_above_hull_meV_per_atom": 0, "magnetic_order": "none"}, "run_times": {"this_property": ["The learned potential PET-OMat, first guess at the structure, which DFT may not use (11 atoms): 18 s on 4 vCPUs (AMD EPYC).", "The learned potential PET-OMat, screening and relaxations of candidate slabs, 3 runs (at most 128 atoms): from 67 s (1 face) to 11 min (14 faces) on 16 vCPUs (AMD EPYC), summing to 15 min.", "r²SCAN relaxation in a fixed cell, 8 runs (cell with vacuum): from 22 s (22 atoms, 12 k-points, 4 steps) to 5.5 min (66 atoms, 9 k-points, 18 steps) on 16 vCPUs, summing to 20 min.", "r²SCAN single point, 7 runs: from 4 s (11 atoms, 90 k-points) to 21 s (33 atoms, 15 k-points, cell with vacuum) on 4 vCPUs (AMD EPYC), summing to 77 s.", "r²SCAN single point, 7 runs (cell with vacuum): from 9 s (44 atoms, 6 k-points) to 73 s (66 atoms, 12 k-points) on 16 vCPUs, summing to 3.7 min.", "r²SCAN single point with band energies, 4 runs (cell with vacuum): from 23 s (33 atoms, 20 k-points, bands at 38 k-points) to 95 s (66 atoms, 12 k-points, bands at 29 k-points) on 16 vCPUs (AMD EPYC), summing to 4.2 min.", "r²SCAN single point with band energies, 2 runs (11 atoms, bands at 1 k-point): 3 s (54 k-points) and 4 s (75 k-points) on 4 vCPUs (AMD EPYC).", "HSE06 single point with band energies (11 atoms, 75 k-points, bands at 2 k-points): 47 s on 16 vCPUs (Intel Xeon).", "HSE06 single point, 3 runs (cell with vacuum): from 70 s (22 atoms, 9 k-points) to 7.8 min (44 atoms, 6 k-points) on 16 vCPUs (AMD EPYC), summing to 11 min.", "Together these used 14 vCPU-hours.", "These runs were for 4 cuts of its faces together."]}}